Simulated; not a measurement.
{"formula": "Ca5MnCl12", "space_group": "C2/m", "property": "magnetic ordering temperature, exchange couplings and magnons", "method": {"name": "r²SCAN+U+rVV10 (U = 1.7 eV on Mn) fit to collinear orders' energies, with a classical Monte Carlo", "program": "The DFT code and UppASD 6.0.2", "known_error": "On oxides and fluorides with a U it was mostly too low, and came within a quarter of the measured ordering temperature for 7 of 9 in our first test but only 1 of 11 in a second, where it gave 0.1 to 2 times the measured one, and it was far too high for a ferromagnetic iodide."}, "notes": ["These values belong to the calculated collinear order, which may well not be the real one, and another order would have others.", "The couplings are from the energies of collinear orders, with the relaxed crystal held. 10 runs were made, in cells of up to 36 atoms. The k-meshes have 12 points.", "The remaining notes are on the crystal's structure and ground state.", "In our tests on five chlorides and bromides, the gap in r²SCAN with a U was up to 1.5 eV too narrow.", "r²SCAN+U+rVV10 can choose the wrong magnetic order, or give one to a crystal that really has none."], "caution": "The crystal's structure or ground state is in some doubt; see the notes after the results.", "structure": {"cell": {"a": 6.953, "b": 12.043, "c": 11.685, "beta": 101.45}, "sites": [["Ca", "2a", 0, 0, 0], ["Ca", "4g", 0, 0.3334, 0], ["Ca", "4h", 0, 0.1667, 0.5], ["Mn", "2d", 0, 0.5, 0.5], ["Cl", "4i", 0.2255, 0, 0.6193], ["Cl", "4i", 0.3742, 0, 0.1237], ["Cl", "8j", 0.197, 0.3428, 0.6192], ["Cl", "8j", 0.1246, 0.1669, 0.8743]], "relaxed_in": "r²SCAN+U+rVV10 (U = 1.7 eV on Mn)", "starting_structure": "a calculated one from the Alexandria database"}, "values": {"curie_temperature_K": null}, "ground_state": {"method": "r²SCAN+U+rVV10", "program": "dft", "energy_above_hull_meV_per_atom": 33, "magnetic_order": "ferromagnetic", "kind_of_order_is_decided_in_this_method": false}, "notes_on_the_results": {"notes": ["They are fitted to E = −Σ J e·e over pairs of unit vectors, so a positive J favours parallel spins. There are 3 couplings, out to 11.7 Å, which take in those of longer bonds. Of the couplings, 1 is too small to tell from none, and taken as none. The fit misses the energies by 0.00 meV per spin, where those energies span 0.03 meV per spin. The spins are Mn 5.0 μB, by the orders' net moments.", "No coupling reaches 0.01 meV, so its spins are as good as free, and there are no values.", "The remaining notes are on the crystal's structure and ground state.", "The magnetic order is undecided, since the lowest states are too close to rank with confidence."]}, "run_times": {"this_property": ["r²SCAN+U+rVV10 single point, 10 runs (36 atoms, 12 k-points, spin-polarised): 7 to 18 s each on 16 vCPUs, summing to 2.1 min."]}}